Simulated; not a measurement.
{"formula": "CaCr2S4", "space_group": "Imma", "property": "effective masses", "method": {"name": "r²SCAN without spin–orbit coupling or phonons, as the bare bands' conductivity masses, averaged over each edge's carriers at 300 K", "program": "The DFT code and BoltzTraP2 26.3.1", "known_error": "We have no test on magnets, whose masses depend strongly on the functional."}, "notes": ["A carrier's mass is the harmonic mean over directions.", "The distance to the next band is the least at one k-point, among the states within 0.1 eV of the edge.", "A density-of-states mass is that of one band with both spins which would hold as many carriers.", "The moments are held in their order, which a real crystal may have lost at 300 K. Another order, even of nearly the same energy, can halve or double a heavy mass.", "Coordinates of k are in the reciprocal axes of the conventional cell.", "The remaining notes are on the crystal's structure and ground state.", "r²SCAN can choose the wrong magnetic order, or give one to a crystal that really has none."], "caution": "Some of these results are doubtful; see the notes after them.", "values": {"electron_mass_mₑ": 0.55, "electron_masses_by_direction_mₑ": {"along b": 0.39, "along a": 0.44, "along c": 1.4}, "electron_density_of_states_mass_mₑ": 0.38, "effective_density_of_conduction_states_at_300_K_per_cm3": 5.9e+18, "conduction_bottom_at": "Γ", "distance_to_the_next_conduction_band_of_its_spin_eV": 0.13, "distance_to_the_conduction_bottom_of_the_other_spin_eV": 0.13, "hole_mass_mₑ": 2.2, "hole_masses_by_direction_mₑ": {"along b": 1.5, "along a": 1.9, "along c": 5.3}, "hole_density_of_states_mass_mₑ": 3.1, "effective_density_of_valence_states_at_300_K_per_cm3": 1.3e+20, "valence_top_at": "near k = (0, 0, 0.5)", "distance_to_the_next_valence_band_of_its_spin_eV": 0.07, "distance_to_the_valence_top_of_the_other_spin_eV": 0.13}, "structure": {"cell": {"a": 7.258, "b": 7.403, "c": 10.183}, "sites": [["Ca", "4a", 0, 0, 0], ["Cr", "4b", 0, 0, 0.5], ["Cr", "4c", 0.25, 0.25, 0.25], ["S", "8h", 0, 0.0277, 0.2642], ["S", "8i", 0.2209, 0.25, 0.4905]], "relaxed_in": "r²SCAN", "starting_structure": "a calculated one from the Alexandria database"}, "ground_state": {"method": "r²SCAN", "program": "dft", "energy_above_hull_meV_per_atom": 51, "magnetic_order": "ferromagnetic"}, "notes_on_the_results": {"notes": ["HSE06 puts the valence top at Γ, so the holes' masses may differ from these.", "The remaining notes are on the crystal's structure and ground state.", "The gap depends on the magnetic order: on the k-points of the final runs in r²SCAN, an order with opposed spins at +12.1 meV per Cr has a gap about 0.4 eV wider than the given order's.", "Without a U, the gap in r²SCAN of a compound with moments on an open d shell can be several times too narrow."]}, "run_times": {"this_property": ["r²SCAN single point with band energies, 7 runs (14 atoms, 192 k-points, spin-polarised): from 11 s (bands at 1 k-point) to 65 s (bands at 320 k-points) on 16 vCPUs (AMD EPYC), summing to 4.0 min.", "BoltzTraP2, band interpolation and Boltzmann transport (14 atoms, 13 bands, 555 irreducible k-points): 21 s on 4 vCPUs (AMD EPYC).", "Together these used 66 vCPU-minutes."]}}